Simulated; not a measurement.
{"material": "amorphous SiO₂/largely crystalline HfO₂ with an oxide layer of 50% Sc and 50% Tc", "family": "dipole layers between amorphous silica and largely crystalline hafnia", "design": {"dopant": "Sc", "codopant": "Tc", "share": 50}, "added_cations_1e14_per_cm2": {"Sc": 3.63, "Tc": 3.63}, "method": "Learned potentials made this structure. NEP89 quenched the two films, and PET-MAD relaxed them, and then, with every mass set to 25 u, melted the middle of the stack at 5000 K, held it at 3200 K for 4.5 ps, cooled it to 1400 K in 9 ps and then to 100 K, and relaxed it. r²SCAN at 500 eV (PAW, Γ point, dipole correction) then relaxed it for up to 12 steps, towards 0.12 eV/Å. Atoms tagged 0 stayed where the potentials put them, and those tagged 2 moved as one body. The undoped stacks' and crystalline oxides' values were calculated beforehand in the DFT code, with the same PAW files. A threshold shift is the vacuum step of a blank, which is the same stack with a layer of HfO₂, less this stack's. In trials with Tc alone, no chain of bonds joined the silica to the hafnia in 8 of 11 cells. The shift of such a cell is that of two separate faces with the oxide between them, and not of a bonded gate stack.", "check_against_measurements": "This method missed its check: for six elements, differences between mean shifts were 0.32 V off, where 0.25 was allowed and predicting no change gives 0.44. That supports a large change's direction, and not its size. The other quantities are unchecked. Measured with Sc alone, in other stacks: −0.05 V for a whole film of its oxide, with fixed charge taken out (Adachi et al., ECS Transactions 11(4), 157, 2007). No measured shift was compared for Tc.", "limits": "There is no silicon channel, gate metal or fixed charge, and the layer was put at the interface by hand. The potentials have no explicit long-range electrostatics. PET-MAD's energies favour large dipoles more than r²SCAN's do, so it probably exaggerates differences between layers. The slab's free faces can set its gap. The melt's height is fixed by an assumed volume for each oxide, which the added thickness mostly repeats.", "note": "This is one small glass. Its step scatters from glass to glass by 0.6 to 1.2 V, depending on the layer, so only the mean of many is a prediction. A state's shares are as the DFT code divides it among the atoms, and another division would give other shares.", "zero_of_the_shifts": "The blank only adds HfO₂ to HfO₂, which should shift nothing, yet its vacuum step lies 0.26 ± 0.05 V from that of the stack with no layer, for an unknown cause. So the zero of these shifts is unsure by about that much, and those from the blank were mostly more negative than the measured ones. This layer's mean shift is negative from the blank and positive from the stack with no layer, so the calculation doesn't show which way it moves a threshold.", "threshold_shift_of_all_cells_V": {"mean": -0.241, "standard_error": 0.084, "cells": 105, "mean_from_the_stack_with_no_layer": 0.039}, "r2SCAN": {"vacuum_step_hafnia_less_silica_eV": -1.234, "slab_gap_eV": 1.67, "highest_filled_state_shares": {"O": 0.94, "Si": 0.0, "Hf": 0.06, "Sc": 0.0, "Tc": 0.0}, "lowest_empty_state_shares": {"O": 0.46, "Si": 0.01, "Hf": 0.01, "Sc": 0.01, "Tc": 0.51}, "threshold_shift_V": -0.589, "largest_force_left_eV_per_angstrom": 1.667, "dopants": {"Sc": {"effective_coordination_number": 4.6, "oxygen_bond_angstrom": 2.024, "share_of_its_oxygens_on_Si": 0.2, "share_of_its_oxygens_on_Hf": 0.6}, "Tc": {"effective_coordination_number": 4.13, "oxygen_bond_angstrom": 1.742, "share_of_its_oxygens_on_Si": 0.11, "share_of_its_oxygens_on_Hf": 0.39}}, "Si_O_Si_bridges": 45, "oxygens_on_one_Si": 6, "O_O_bonds": 0}, "structure_from_the_learned_potentials": {"cell_angstrom": [10.5, 10.5, 30.0], "elements": "O O Si O O O O O O Si Si Si Si O O Si O Si O O O Si Si O O Si O O Si O O O O Si O Si Si O O Si O O O O O O O O Si O O O Si O O O O Si Si Si Si O Si Si O O O O O Si O O Hf O O Hf O Hf Hf O O O Hf Hf O O Hf O Hf O Hf O O O Hf O Hf O O O O O Hf O O O O O O O O O O O O O O O O Hf O O Hf Hf O O O Hf O O Hf Hf O O O Hf O O Hf Hf O Hf Hf Hf O Sc O O O O O Tc O O Sc O O O O O Tc Sc O O O Sc O Tc O O Tc O", "tags": "1100100101001000111011101110101010011110011010010110010101100001001110102121212121212111222222121111122122221112111121111112112222112222122121221111111111111111111111111111", "positions_angstrom": [[5.883, 4.867, 18.748], [4.305, 8.582, 9.614], [0.344, 5.976, 5.938], [9.718, 9.804, 5.126], [4.639, 1.602, 9.593], [4.152, 6.838, 7.625], [7.251, 0.693, 5.011], [1.744, 5.13, 10.909], [0.529, 8.757, 7.245], [7.09, 0.791, 10.614], [0.458, 9.596, 8.617], [3.5, 6.407, 6.198], [8.834, 5.098, 12.956], [6.832, 5.11, 6.488], [0.654, 3.058, 7.669], [5.507, 4.121, 6.356], [6.752, 10.193, 9.481], [9.093, 9.103, 10.837], [7.752, 5.701, 8.854], [6.113, 8.684, 7.63], [2.175, 1.869, 9.755], [5.6, 2.884, 9.297], [8.378, 6.218, 10.279], [4.323, 5.068, 5.741], [8.124, 7.783, 10.653], [2.987, 8.967, 10.468], [8.067, 4.112, 13.943], [5.189, 3.599, 7.864], [0.819, 2.127, 8.969], [5.562, 2.706, 5.484], [8.114, 7.801, 15.895], [8.28, 10.356, 7.214], [8.492, 0.11, 11.184], [6.818, 10.139, 7.897], [4.544, 0.043, 5.094], [3.434, 1.452, 10.658], [6.637, 3.447, 14.332], [6.185, 0.78, 11.939], [9.601, 9.233, 9.323], [5.759, 1.071, 5.648], [3.595, 9.379, 7.245], [9.325, 6.38, 13.889], [0.038, 3.082, 10.088], [9.48, 6.137, 6.867], [3.615, 2.575, 11.828], [8.721, 3.647, 7.218], [3.735, 7.748, 5.236], [1.694, 9.124, 9.542], [0.486, 8.895, 5.611], [10.166, 4.388, 12.349], [7.896, 5.483, 11.673], [1.92, 6.02, 6.415], [4.563, 8.34, 8.049], [9.936, 5.754, 10.106], [1.916, 9.595, 5.166], [5.296, 4.021, 10.414], [0.292, 7.362, 5.041], [4.63, 3.868, 11.881], [0.227, 4.528, 10.823], [8.717, 0.44, 5.742], [3.476, 9.358, 5.616], [0.119, 4.393, 5.459], [10.071, 3.192, 6.453], [2.597, 6.13, 11.86], [9.642, 1.796, 5.741], [0.574, 0.648, 8.241], [3.958, 5.327, 12.166], [2.768, 7.678, 11.444], [7.069, 2.224, 9.746], [8.234, 5.179, 7.355], [10.252, 8.823, 11.908], [5.866, 0.78, 7.244], [6.546, 5.855, 23.463], [10.187, 7.305, 17.522], [4.797, 6.968, 23.172], [9.968, 6.603, 19.423], [6.545, 4.482, 24.935], [4.968, 4.535, 20.696], [1.298, 3.191, 24.563], [8.493, 7.949, 19.766], [3.048, 4.482, 24.934], [6.483, 0.354, 21.385], [8.297, 8.441, 24.559], [3.156, 1.547, 18.836], [1.3, 9.696, 22.976], [8.497, 9.825, 14.018], [8.344, 4.245, 20.927], [1.202, 5.467, 19.336], [3.046, 5.855, 23.46], [3.046, 9.732, 24.935], [10.047, 0.608, 23.459], [10.047, 4.484, 24.936], [3.047, 2.041, 24.989], [6.547, 7.291, 24.988], [1.383, 9.847, 20.797], [1.298, 4.446, 22.979], [2.703, 6.879, 19.686], [10.012, 5.712, 21.343], [1.811, 10.408, 18.88], [9.282, 1.877, 16.161], [0.356, 8.087, 15.334], [8.295, 4.446, 22.98], [8.297, 3.191, 24.562], [10.005, 10.461, 21.248], [10.047, 2.043, 24.987], [3.046, 7.29, 24.985], [4.797, 1.72, 23.172], [10.047, 7.294, 24.987], [8.344, 5.416, 19.239], [4.748, 0.244, 19.257], [0.776, 8.172, 19.757], [8.295, 9.696, 22.975], [9.017, 5.339, 16.358], [3.672, 6.035, 15.678], [2.608, 7.647, 17.894], [6.703, 3.16, 20.929], [8.296, 6.97, 23.171], [9.896, 3.106, 20.822], [6.641, 5.716, 21.301], [6.664, 6.759, 19.453], [3.008, 5.231, 21.251], [3.022, 8.438, 20.928], [1.107, 8.877, 17.524], [6.546, 0.605, 23.462], [3.032, 0.467, 21.35], [1.944, 2.666, 19.872], [10.046, 9.734, 24.928], [1.298, 8.441, 24.559], [4.796, 9.693, 22.978], [1.298, 1.722, 23.172], [8.132, 9.66, 20.76], [1.137, 4.094, 20.854], [4.798, 4.444, 22.977], [6.548, 2.041, 24.988], [6.548, 9.732, 24.934], [4.797, 8.439, 24.561], [3.799, 2.434, 17.206], [8.297, 1.722, 23.171], [3.046, 0.605, 23.463], [5.433, 3.526, 17.364], [1.296, 6.971, 23.17], [4.686, 9.612, 20.903], [10.046, 5.856, 23.463], [4.798, 3.19, 24.561], [4.629, 6.507, 19.831], [10.294, 9.383, 13.753], [7.883, 0.283, 19.16], [1.285, 2.431, 16.555], [0.984, 5.414, 15.858], [6.856, 1.886, 14.656], [2.73, 3.767, 14.506], [9.474, 6.828, 15.733], [5.68, 3.648, 13.055], [3.251, 10.414, 11.203], [6.3, 1.594, 19.74], [0.415, 0.899, 14.246], [6.587, 10.063, 16.093], [6.273, 8.452, 20.579], [6.016, 4.186, 15.622], [9.956, 10.316, 17.142], [2.361, 5.357, 14.862], [8.014, 0.693, 17.186], [4.109, 9.021, 16.277], [4.572, 2.843, 19.666], [6.766, 2.176, 17.811], [6.856, 0.215, 13.72], [6.099, 7.559, 17.565], [5.697, 8.536, 16.146], [1.69, 10.326, 16.224], [5.817, 7.873, 14.598], [0.4, 1.128, 15.981], [1.886, 6.273, 13.351]]}, "structure_after_r2SCAN": {"cell_angstrom": [10.5, 10.5, 30.0], "elements": "O O Si O O O O O O Si Si Si Si O O Si O Si O O O Si Si O O Si O O Si O O O O Si O Si Si O O Si O O O O O O O O Si O O O Si O O O O Si Si Si Si O Si Si O O O O O Si O O Hf O O Hf O Hf Hf O O O Hf Hf O O Hf O Hf O Hf O O O Hf O Hf O O O O O Hf O O O O O O O O O O O O O O O O Hf O O Hf Hf O O O Hf O O Hf Hf O O O Hf O O Hf Hf O Hf Hf Hf O Sc O O O O O Tc O O Sc O O O O O Tc Sc O O O Sc O Tc O O Tc O", "tags": "1100100101001000111011101110101010011110011010010110010101100001001110102121212121212111222222121111122122221112111121111112112222112222122121221111111111111111111111111111", "positions_angstrom": [[4.596, 5.044, 18.524], [4.295, 8.525, 9.628], [0.344, 5.976, 5.938], [9.718, 9.804, 5.126], [4.573, 1.585, 9.555], [4.152, 6.838, 7.625], [7.251, 0.693, 5.011], [1.614, 5.095, 11.036], [0.529, 8.757, 7.245], [7.068, 0.815, 10.593], [0.458, 9.596, 8.617], [3.5, 6.407, 6.198], [8.531, 4.977, 12.844], [6.832, 5.11, 6.488], [0.654, 3.058, 7.669], [5.507, 4.121, 6.356], [6.74, 10.201, 9.474], [9.09, 9.161, 10.912], [7.729, 5.77, 8.811], [6.113, 8.684, 7.63], [2.115, 1.833, 9.773], [5.531, 2.88, 9.293], [8.313, 6.247, 10.261], [4.323, 5.068, 5.741], [8.144, 7.797, 10.739], [2.972, 8.915, 10.474], [7.844, 3.964, 13.875], [5.189, 3.599, 7.864], [0.784, 2.126, 8.972], [5.562, 2.706, 5.484], [6.901, 7.663, 15.285], [8.28, 10.356, 7.214], [8.499, 0.206, 11.117], [6.818, 10.139, 7.897], [4.544, 0.043, 5.094], [3.388, 1.4, 10.636], [6.363, 3.43, 14.315], [6.071, 0.76, 11.848], [9.647, 9.205, 9.4], [5.759, 1.071, 5.648], [3.595, 9.379, 7.245], [8.768, 6.353, 13.705], [-0.014, 3.076, 10.085], [9.48, 6.137, 6.867], [3.507, 2.521, 11.808], [8.721, 3.647, 7.218], [3.735, 7.748, 5.236], [1.708, 9.107, 9.521], [0.486, 8.895, 5.611], [9.947, 4.345, 12.355], [7.69, 5.366, 11.506], [1.92, 6.02, 6.415], [4.563, 8.34, 8.049], [9.866, 5.753, 10.14], [1.916, 9.595, 5.166], [5.132, 4.016, 10.381], [0.292, 7.362, 5.041], [4.48, 3.839, 11.841], [0.105, 4.504, 10.864], [8.717, 0.44, 5.742], [3.476, 9.358, 5.616], [0.119, 4.393, 5.459], [10.071, 3.192, 6.453], [2.482, 6.114, 11.947], [9.642, 1.796, 5.741], [0.574, 0.648, 8.241], [3.823, 5.274, 12.237], [2.708, 7.638, 11.476], [7.003, 2.26, 9.755], [8.234, 5.179, 7.355], [10.166, 9.01, 12.093], [5.866, 0.78, 7.244], [5.167, 6.0, 23.164], [8.784, 7.574, 17.251], [3.418, 7.114, 22.873], [8.623, 6.797, 19.176], [5.166, 4.627, 24.636], [3.6, 4.698, 20.431], [-0.08, 3.336, 24.264], [7.166, 8.098, 19.634], [1.669, 4.628, 24.635], [5.106, 0.55, 21.079], [6.919, 8.587, 24.26], [1.878, 1.831, 18.45], [-0.079, 9.842, 22.677], [7.947, 9.771, 13.798], [6.991, 4.405, 20.62], [-0.163, 5.647, 19.041], [1.667, 6.0, 23.162], [1.668, 9.877, 24.636], [8.668, 0.754, 23.16], [8.668, 4.63, 24.637], [1.668, 2.186, 24.691], [5.168, 7.436, 24.689], [0.038, 10.067, 20.443], [-0.08, 4.591, 22.68], [1.37, 7.039, 19.383], [8.648, 5.87, 21.049], [0.515, 10.612, 18.494], [8.362, 2.423, 16.678], [-0.645, 8.108, 15.19], [6.916, 4.592, 22.681], [6.919, 3.336, 24.264], [8.646, 10.638, 20.928], [8.668, 2.188, 24.688], [1.667, 7.436, 24.687], [3.418, 1.865, 22.874], [8.668, 7.439, 24.688], [7.024, 5.598, 18.938], [3.388, 0.452, 18.937], [-0.536, 8.373, 19.412], [6.917, 9.841, 22.676], [8.151, 5.409, 16.086], [2.993, 5.364, 15.932], [1.308, 7.765, 17.548], [5.347, 3.337, 20.662], [6.918, 7.116, 22.872], [8.535, 3.271, 20.494], [5.294, 5.892, 21.032], [5.34, 6.933, 19.25], [1.631, 5.416, 20.951], [1.675, 8.637, 20.572], [-0.158, 9.02, 17.222], [5.168, 0.751, 23.164], [1.664, 0.638, 21.063], [0.575, 2.837, 19.54], [8.668, 9.88, 24.63], [-0.081, 8.587, 24.26], [3.418, 9.838, 22.679], [-0.08, 1.868, 22.873], [6.76, 9.866, 20.47], [-0.221, 4.249, 20.539], [3.419, 4.589, 22.678], [5.169, 2.186, 24.69], [5.169, 9.878, 24.635], [3.419, 8.584, 24.262], [2.883, 2.691, 16.932], [6.918, 1.867, 22.872], [1.668, 0.751, 23.164], [4.402, 3.906, 16.952], [-0.082, 7.116, 22.872], [3.319, 9.83, 20.593], [8.667, 6.002, 23.164], [3.419, 3.335, 24.262], [3.286, 6.671, 19.531], [9.817, 9.74, 13.884], [6.503, 0.418, 18.826], [0.497, 2.388, 16.601], [0.278, 5.318, 15.682], [6.5, 1.873, 14.753], [1.758, 3.568, 14.199], [8.399, 6.937, 15.432], [5.55, 3.509, 12.946], [3.242, 10.366, 11.204], [4.923, 1.806, 19.431], [-0.977, 1.606, 14.279], [5.597, 10.137, 15.695], [4.895, 8.66, 20.255], [5.601, 4.289, 15.41], [8.68, 10.541, 16.8], [1.687, 5.13, 14.829], [6.807, 1.066, 16.958], [3.009, 9.492, 16.398], [3.164, 3.007, 19.535], [5.594, 2.485, 17.627], [6.362, 0.202, 13.683], [4.986, 7.767, 17.312], [4.465, 8.79, 15.999], [0.305, 10.376, 15.642], [4.223, 7.941, 14.565], [-0.803, 1.453, 15.986], [1.726, 6.274, 13.438]]}, "run_times": ["melt and quench of 2 cells with the learned potential PET-MAD, 64 runs (172 atoms): 2,296 to 7,483 s each on 4 vCPUs (AMD EPYC, Intel Xeon).", "r²SCAN relaxation, 128 runs (172 atoms): 174 to 1,281 s each on 16 vCPUs (AMD EPYC, Intel Xeon).", "HSE06 single point, 4 runs (172 atoms): 741 to 2,002 s each on 16 vCPUs (AMD EPYC, Intel Xeon)."]}